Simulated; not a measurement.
{"formula": "Cs5TaO4Cl2", "space_group": "Amm2", "property": "Bader charges", "method": {"name": "r²SCAN+rVV10, with Bader's analysis of the density", "program": "our DFT code", "known_error": "In our tests on over 100 crystals, our DFT code's and VASP's mean charges of an element differed by 0.01 e in the median, and by about 0.3 e at most, in perchlorates, where our DFT code's match a calculation with all the electrons."}, "notes": ["A Bader charge is not an oxidation state: in a salt it's usually smaller, and in an alloy it also counts how the atoms share the space.", "Our own script averages the atoms' charges, and gives any maximum of the density on a bond between two like atoms of a non-metal or metalloid to those atoms.", "The values leave out spin–orbit coupling.", "The remaining notes are on the crystal's structure and ground state.", "In a wide-gap oxide of Ti, V, Nb, Ta, Mo or W, the gap in r²SCAN+rVV10 is typically 0 to 15% below the measured edge of absorption, by our tests."], "structure": {"cell": {"a": 9.183, "b": 10.878, "c": 7.029}, "sites": [["Cs", "2a", 0, 0, 0], ["Cs", "8f", 0.2939, 0.1781, 0.3676], ["Ta", "2b", 0.5, 0, 0.8746], ["O", "4c", 0.3363, 0, 0.0303], ["O", "4e", 0.5, 0.1393, 0.7195], ["Cl", "4d", 0, 0.1926, 0.6376]], "relaxed_in": "r²SCAN+rVV10", "starting_structure": "a calculated one from the Alexandria database"}, "values": {"mean_charges_e": {"Cs": 0.85, "Ta": 2.73, "O": -1.32, "Cl": -0.84}, "mean_basin_volumes_Å3": {"Cs": 36.0, "Ta": 12.9, "O": 20.7, "Cl": 35.2}}, "ground_state": {"method": "r²SCAN+rVV10", "program": "our DFT code", "energy_above_hull_meV_per_atom": 62, "magnetic_order": "none"}, "run_times": {"this_property": ["Our DFT code, r²SCAN+rVV10 single point with Bader charges (12 atoms, 120 k-points): 87 s on 4 vCPUs (Intel Xeon)."]}}